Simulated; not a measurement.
{"formula": "Y3AuAl3", "space_group": "C2/m", "property": "magnetic ground state among collinear orders", "method": {"name": "r²SCAN", "program": "dft", "known_error": "On metals with no moment on V to Ni or in an f shell in our tests, it told rightly whether a magnet has a net moment or is an antiferromagnet in 4 of 7, gave moments to 7 of 18 that have no magnetic order, and made weak magnets' moments several times too large. Its competing phases and elements may have used any of our builds. Put on one zero, their energies agreed within 0.13 meV per atom in nine of ten, but about one magnetic run in fifty ended in another state."}, "notes": ["The moments are spins alone, and a site's is that within a sphere whose radius is about 0.4 of its atom's shortest bond.", "A label such as Y2 counts that element's sites, in the structure's order.", "The values with spin–orbit coupling rest on a further run, with no atom moved and the spins started along c. All the others leave it out.", "The polarisation is averaged over about 0.1 eV."], "caution": "Some of these results are doubtful; see the notes after them.", "structure": {"cell": {"a": 10.886, "b": 4.441, "c": 14.469, "beta": 110.05}, "sites": [["Y", "4i", 0.0293, 0, 0.3796], ["Y", "4i", 0.1035, 0, 0.9226], ["Y", "4i", 0.2421, 0, 0.2273], ["Au", "4i", 0.2514, 0, 0.6085], ["Al", "4i", 0.3626, 0, 0.4613], ["Al", "4i", 0.3922, 0, 0.9239], ["Al", "4i", 0.4637, 0, 0.7667]], "relaxed_in": "r²SCAN", "starting_structure": "a calculated one from the Alexandria database"}, "values": {"magnetic_order": "ferromagnetic", "kind_of_order_is_decided_in_this_method": false, "net_moment_μB_per_formula_unit": 0.5, "magnetisation_T": 0.035, "site_moments_μB": {"Y2": 0.11, "Y3": 0.07}, "spin_polarisation_at_fermi_level_percent": 23, "with_spin_orbit": {"net_spin_moment_μB_per_formula_unit": 0.43}, "without_it_on_the_same_k_points": {"net_spin_moment_μB_per_formula_unit": 0.44}, "list_of_orders": [{"order": "parallel spins", "energy_meV_per_magnetic_atom": 0}, {"order": "no moments", "energy_meV_per_magnetic_atom": 6.8}]}, "ground_state": {"method": "r²SCAN", "program": "dft", "energy_above_hull_meV_per_atom": 26}, "notes_on_the_results": {"notes": ["By their coarse meshes of k-points, the list's energies can be several meV off.", "The magnetic order is undecided, since the lowest states are too close to rank with confidence. One of them has no moments, and the values are for another. DFT often gives a metal weak moments that the real one lacks, so this one's may not be real.", "This is the lowest state found from seven collinear starts. The list's distances and energies, per magnetic atom, are from rougher runs with fewer k-points, on the structure relaxed from parallel spins. With the two compared states relaxed and with the full k-points, the best other state lies 3.1 meV per magnetic atom higher. The atoms that count as magnetic here are 2/3 of the Y."]}}